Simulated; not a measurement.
{"material": "amorphous Y₀.₇Hf₀.₃O₁.₂N₀.₃ on GaN", "family": "amorphous insulators on GaN and silicon carbide", "design": {"channel": "GaN", "host": "Y", "guest": "Hf", "share": 0.3, "nitrogen": 0.2}, "what": "one periodic stack of amorphous Y₀.₇Hf₀.₃O₁.₂N₀.₃ and GaN(0001), with two interfaces", "formula": "Ga120Hf13Y30H18N134O59", "method": "Quenched from the melt with the learned potential PET-MAD, and partly relaxed in r²SCAN with the channel's inner planes held. The barriers use this stack's line-up, HSE06 edges for the channel, and dielectric-dependent PBE0 edges for the vibrating glass. The channel is two mirrored halves, whose backs are capped with hydrogen and face each other across a gap.", "check_against_measurements": {"summary": "Barriers for holes were compared with 18 photoemission values from three groups, mostly of simple oxides on GaN. A change of insulator within one group's values was 0.63 eV off, against 1.03 eV for predicting no change, but among the metal oxides alone it was hardly better than predicting no change. Barriers for electrons failed the same check (1.6 eV off, no better than no change), and oxynitrides, the interface's own dipole and the other properties are unchecked.", "properties": {"barrier for holes": {"bar": "missed, with an error in a change of 0.63 eV, where 0.5 was allowed and predicting no change gives 1.03", "least_change_taken_as_resolved": "0.65 eV"}}, "failed": {"barrier for electrons": "an error in a change of 1.63 eV, against a bar of 0.50 and 1.60 for predicting no change"}}, "known_limit": "Against 12 measured cases on GaN and SiC, ten of this method's conduction edges were within about 0.8 eV, as often high as low. MgO's was about 3 eV too low, and that of an oxide of Al and Ti 1.5 eV too high. So a change in the barrier for electrons between insulators was no better than predicting none.", "caveats": ["By our own rule, a cell is partly crystallised if its cations' strongest Bragg peak is over half a perfect crystal's. Glassy ones have 0.15 to 0.4 of it, and some lie between.", "The hybrid's gaps of these glasses can miss those of real films by about 2 eV either way. Silica's is 9.9 eV against a measured 8.9 (Afanas'ev and Stesmans, 2000), and MgO's barriers on GaN are 2.3 eV for holes and 0.1 for electrons, against a measured 1.2 and 2.8 (Supardan and colleagues, 2019)."], "quench_ps": 13.8, "partly_crystallised": false, "strongest_bragg_peak_of_the_cations": 0.272, "barriers_ev": {"electrons": 1.844, "holes": -0.563}, "r2scan_gap_at_one_k_point_ev": 1.002, "largest_force_left_ev_angstrom": 0.108, "structure_from_learned_potential": {"lattice_angstrom": [[9.567, 5.524, 0.0], [-9.567, 5.524, 0.0], [0.0, 0.0, 47.629]], "sites_fractional": [["Ga", 0.0115, 0.5076, 0.5923], ["Ga", 0.1775, 0.8493, 0.5893], ["Ga", 0.0068, 0.0011, 0.5836], ["Ga", 0.1599, 0.3287, 0.5921], ["Ga", 0.3347, 0.6752, 0.5903], ["Ga", 0.3241, 0.1446, 0.589], ["Ga", 0.4984, 0.4927, 0.5903], ["Ga", 0.6662, 0.8261, 0.5892], ["Ga", 0.504, 0.9981, 0.5895], ["Ga", 0.6741, 0.3378, 0.5894], ["Ga", 0.8349, 0.6642, 0.5894], ["Ga", 0.8364, 0.1689, 0.5809], ["N", 0.1695, 0.6767, 0.576], ["N", 0.3461, 0.9987, 0.5727], ["N", 0.171, 0.1691, 0.5754], ["N", 0.3297, 0.4993, 0.5787], ["N", 0.5073, 0.8351, 0.5753], ["N", 0.4957, 0.3221, 0.5775], ["N", 0.6658, 0.6604, 0.5757], ["N", 0.8363, 0.9988, 0.5766], ["N", 0.6688, 0.1668, 0.5752], ["N", 0.8416, 0.5022, 0.5758], ["N", 0.0012, 0.8326, 0.5756], ["N", 0.0029, 0.3364, 0.5755], ["Ga", 0.1671, 0.6682, 0.5352], ["Ga", 0.3347, 0.9995, 0.5332], ["Ga", 0.1691, 0.169, 0.5339], ["Ga", 0.3332, 0.5007, 0.536], ["Ga", 0.5, 0.8335, 0.5347], ["Ga", 0.4995, 0.3317, 0.5354], ["Ga", 0.6664, 0.6651, 0.5347], ["Ga", 0.8324, 0.9978, 0.5332], ["Ga", 0.664, 0.1664, 0.5337], ["Ga", 0.8353, 0.5004, 0.535], ["Ga", 0.0003, 0.8311, 0.5339], ["Ga", 0.0032, 0.3371, 0.534], ["N", 0.0, 0.5, 0.5211], ["N", 0.1667, 0.8333, 0.5211], ["N", 0.0, 0.0, 0.5211], ["N", 0.1667, 0.3333, 0.5211], ["N", 0.3333, 0.6667, 0.5211], ["N", 0.3333, 0.1667, 0.5211], ["N", 0.5, 0.5, 0.5211], ["N", 0.6667, 0.8333, 0.5211], ["N", 0.5, 0.0, 0.5211], ["N", 0.6667, 0.3333, 0.5211], ["N", 0.8333, 0.6667, 0.5211], ["N", 0.8333, 0.1667, 0.5211], ["Ga", 0.0, 0.5, 0.48], ["Ga", 0.1667, 0.8333, 0.48], ["Ga", 0.0, 0.0, 0.48], ["Ga", 0.1667, 0.3333, 0.48], ["Ga", 0.3333, 0.6667, 0.48], ["Ga", 0.3333, 0.1667, 0.48], ["Ga", 0.5, 0.5, 0.48], ["Ga", 0.6667, 0.8333, 0.48], ["Ga", 0.5, 0.0, 0.48], ["Ga", 0.6667, 0.3333, 0.48], ["Ga", 0.8333, 0.6667, 0.48], ["Ga", 0.8333, 0.1667, 0.48], ["N", 0.1667, 0.6667, 0.4666], ["N", 0.3333, 1.0, 0.4666], ["N", 0.1667, 0.1667, 0.4666], ["N", 0.3333, 0.5, 0.4666], ["N", 0.5, 0.8333, 0.4666], ["N", 0.5, 0.3333, 0.4666], ["N", 0.6667, 0.6667, 0.4666], ["N", 0.8333, 1.0, 0.4666], ["N", 0.6667, 0.1667, 0.4666], ["N", 0.8333, 0.5, 0.4666], ["N", 0.0, 0.8333, 0.4666], ["N", 1.0, 0.3333, 0.4666], ["Ga", 0.1667, 0.6667, 0.4255], ["Ga", 0.3333, 1.0, 0.4255], ["Ga", 0.1667, 0.1667, 0.4255], ["Ga", 0.3333, 0.5, 0.4255], ["Ga", 0.5, 0.8333, 0.4255], ["Ga", 0.5, 0.3333, 0.4255], ["Ga", 0.6667, 0.6667, 0.4255], ["Ga", 0.8333, 1.0, 0.4255], ["Ga", 0.6667, 0.1667, 0.4255], ["Ga", 0.8333, 0.5, 0.4255], ["Ga", 0.0, 0.8333, 0.4255], ["Ga", 1.0, 0.3333, 0.4255], ["N", 0.0, 0.5, 0.4121], ["N", 0.1667, 0.8333, 0.4121], ["N", 0.0, 0.0, 0.4121], ["N", 0.1667, 0.3333, 0.4121], ["N", 0.3333, 0.6667, 0.4121], ["N", 0.3333, 0.1667, 0.4121], ["N", 0.5, 0.5, 0.4121], ["N", 0.6667, 0.8333, 0.4121], ["N", 0.5, 0.0, 0.4121], ["N", 0.6667, 0.3333, 0.4121], ["N", 0.8333, 0.6667, 0.4121], ["N", 0.8333, 0.1667, 0.4121], ["Ga", 0.0, 0.5, 0.371], ["Ga", 0.1667, 0.8333, 0.371], ["Ga", 0.0, 0.0, 0.371], ["Ga", 0.1667, 0.3333, 0.371], ["Ga", 0.3333, 0.6667, 0.371], ["Ga", 0.3333, 0.1667, 0.371], ["Ga", 0.5, 0.5, 0.371], ["Ga", 0.6667, 0.8333, 0.371], ["Ga", 0.5, 0.0, 0.371], ["Ga", 0.6667, 0.3333, 0.371], ["Ga", 0.8333, 0.6667, 0.371], ["Ga", 0.8333, 0.1667, 0.371], ["N", 0.1667, 0.6667, 0.3575], ["N", 0.3333, 1.0, 0.3575], ["N", 0.1667, 0.1667, 0.3575], ["N", 0.3333, 0.5, 0.3575], ["N", 0.5, 0.8333, 0.3575], ["N", 0.5, 0.3333, 0.3575], ["N", 0.6667, 0.6667, 0.3575], ["N", 0.8333, 1.0, 0.3575], ["N", 0.6667, 0.1667, 0.3575], ["N", 0.8333, 0.5, 0.3575], ["N", 0.0, 0.8333, 0.3575], ["N", 1.0, 0.3333, 0.3575], ["H", 0.3333, 1.0, 0.3361], ["H", 0.1667, 0.1667, 0.3361], ["H", 0.3333, 0.5, 0.3361], ["H", 0.5, 0.8333, 0.3361], ["H", 0.6667, 0.6667, 0.3361], ["H", 0.6667, 0.1667, 0.3361], ["H", 0.8333, 0.5, 0.3361], ["H", 0.0, 0.8333, 0.3361], ["H", 1.0, 0.3333, 0.3361], ["Ga", 0.9973, 0.4988, 0.0002], ["Ga", 0.162, 0.8312, 0.0015], ["Ga", 0.9998, 0.0001, 0.0006], ["Ga", 0.1655, 0.3334, 0.9986], ["Ga", 0.3307, 0.6645, 0.9975], ["Ga", 0.3339, 0.1692, 0.9965], ["Ga", 0.4996, 0.501, 0.0019], ["Ga", 0.6708, 0.8379, 0.9985], ["Ga", 0.4953, 0.9955, 0.0087], ["Ga", 0.6627, 0.3343, 0.0047], ["Ga", 0.8315, 0.6656, 0.9974], ["Ga", 0.8354, 0.1663, 0.9997], ["N", 0.1665, 0.6654, 0.0131], ["N", 0.3308, 0.0017, 0.0134], ["N", 0.1675, 0.167, 0.0128], ["N", 0.3316, 0.5019, 0.013], ["N", 0.4988, 0.8294, 0.013], ["N", 0.4935, 0.3311, 0.015], ["N", 0.668, 0.6707, 0.0126], ["N", 0.8336, 0.002, 0.0136], ["N", 0.6662, 0.1633, 0.0134], ["N", 0.8332, 0.5016, 0.0138], ["N", 0.9947, 0.8304, 0.0135], ["N", 0.9978, 0.3322, 0.0133], ["Ga", 0.1672, 0.6661, 0.0543], ["Ga", 0.3307, 0.0011, 0.0553], ["Ga", 0.1672, 0.1672, 0.0538], ["Ga", 0.3325, 0.5, 0.0541], ["Ga", 0.4999, 0.8296, 0.0551], ["Ga", 0.4974, 0.3325, 0.0552], ["Ga", 0.6679, 0.6674, 0.054], ["Ga", 0.8336, 0.0002, 0.0545], ["Ga", 0.6691, 0.1677, 0.0558], ["Ga", 0.835, 0.5022, 0.0548], ["Ga", 0.9981, 0.8325, 0.0544], ["Ga", 0.0005, 0.3334, 0.0543], ["N", 0.0, 0.5, 0.068], ["N", 0.1667, 0.8333, 0.068], ["N", 0.0, 0.0, 0.068], ["N", 0.1667, 0.3333, 0.068], ["N", 0.3333, 0.6667, 0.068], ["N", 0.3333, 0.1667, 0.068], ["N", 0.5, 0.5, 0.068], ["N", 0.6667, 0.8333, 0.068], ["N", 0.5, 0.0, 0.068], ["N", 0.6667, 0.3333, 0.068], ["N", 0.8333, 0.6667, 0.068], ["N", 0.8333, 0.1667, 0.068], ["Ga", 0.0, 0.5, 0.1091], ["Ga", 0.1667, 0.8333, 0.1091], ["Ga", 0.0, 0.0, 0.1091], ["Ga", 0.1667, 0.3333, 0.1091], ["Ga", 0.3333, 0.6667, 0.1091], ["Ga", 0.3333, 0.1667, 0.1091], ["Ga", 0.5, 0.5, 0.1091], ["Ga", 0.6667, 0.8333, 0.1091], ["Ga", 0.5, 0.0, 0.1091], ["Ga", 0.6667, 0.3333, 0.1091], ["Ga", 0.8333, 0.6667, 0.1091], ["Ga", 0.8333, 0.1667, 0.1091], ["N", 0.1667, 0.6667, 0.1225], ["N", 0.3333, 1.0, 0.1225], ["N", 0.1667, 0.1667, 0.1225], ["N", 0.3333, 0.5, 0.1225], ["N", 0.5, 0.8333, 0.1225], ["N", 0.5, 0.3333, 0.1225], ["N", 0.6667, 0.6667, 0.1225], ["N", 0.8333, 1.0, 0.1225], ["N", 0.6667, 0.1667, 0.1225], ["N", 0.8333, 0.5, 0.1225], ["N", 0.0, 0.8333, 0.1225], ["N", 1.0, 0.3333, 0.1225], ["Ga", 0.1667, 0.6667, 0.1636], ["Ga", 0.3333, 1.0, 0.1636], ["Ga", 0.1667, 0.1667, 0.1636], ["Ga", 0.3333, 0.5, 0.1636], ["Ga", 0.5, 0.8333, 0.1636], ["Ga", 0.5, 0.3333, 0.1636], ["Ga", 0.6667, 0.6667, 0.1636], ["Ga", 0.8333, 1.0, 0.1636], ["Ga", 0.6667, 0.1667, 0.1636], ["Ga", 0.8333, 0.5, 0.1636], ["Ga", 0.0, 0.8333, 0.1636], ["Ga", 1.0, 0.3333, 0.1636], ["N", 0.0, 0.5, 0.177], ["N", 0.1667, 0.8333, 0.177], ["N", 0.0, 0.0, 0.177], ["N", 0.1667, 0.3333, 0.177], ["N", 0.3333, 0.6667, 0.177], ["N", 0.3333, 0.1667, 0.177], ["N", 0.5, 0.5, 0.177], ["N", 0.6667, 0.8333, 0.177], ["N", 0.5, 0.0, 0.177], ["N", 0.6667, 0.3333, 0.177], ["N", 0.8333, 0.6667, 0.177], ["N", 0.8333, 0.1667, 0.177], ["Ga", 0.0, 0.5, 0.2181], ["Ga", 0.1667, 0.8333, 0.2181], ["Ga", 0.0, 0.0, 0.2181], ["Ga", 0.1667, 0.3333, 0.2181], ["Ga", 0.3333, 0.6667, 0.2181], ["Ga", 0.3333, 0.1667, 0.2181], ["Ga", 0.5, 0.5, 0.2181], ["Ga", 0.6667, 0.8333, 0.2181], ["Ga", 0.5, 0.0, 0.2181], ["Ga", 0.6667, 0.3333, 0.2181], ["Ga", 0.8333, 0.6667, 0.2181], ["Ga", 0.8333, 0.1667, 0.2181], ["N", 0.1667, 0.6667, 0.2316], ["N", 0.3333, 1.0, 0.2316], ["N", 0.1667, 0.1667, 0.2316], ["N", 0.3333, 0.5, 0.2316], ["N", 0.5, 0.8333, 0.2316], ["N", 0.5, 0.3333, 0.2316], ["N", 0.6667, 0.6667, 0.2316], ["N", 0.8333, 1.0, 0.2316], ["N", 0.6667, 0.1667, 0.2316], ["N", 0.8333, 0.5, 0.2316], ["N", 0.0, 0.8333, 0.2316], ["N", 1.0, 0.3333, 0.2316], ["H", 0.3333, 1.0, 0.253], ["H", 0.1667, 0.1667, 0.253], ["H", 0.3333, 0.5, 0.253], ["H", 0.5, 0.8333, 0.253], ["H", 0.6667, 0.6667, 0.253], ["H", 0.6667, 0.1667, 0.253], ["H", 0.8333, 0.5, 0.253], ["H", 0.0, 0.8333, 0.253], ["H", 1.0, 0.3333, 0.253], ["O", 0.7268, 0.1767, 0.8056], ["Y", 0.3177, 0.3847, 0.6554], ["Y", 0.8379, 0.5939, 0.8281], ["Y", 0.1448, 0.369, 0.8028], ["Y", 0.9758, 0.7006, 0.723], ["O", 0.7215, 0.3496, 0.6265], ["O", 0.0197, 0.3454, 0.7637], ["O", 0.6358, 0.3127, 0.9669], ["Y", 0.1626, 0.7253, 0.7976], ["O", 0.5026, 0.2866, 0.7388], ["O", 0.1195, 0.271, 0.6289], ["Y", 0.903, 0.5447, 0.6543], ["O", 0.4897, 0.9445, 0.9208], ["O", 0.6968, 0.3286, 0.9159], ["Y", 0.4708, 0.0768, 0.7539], ["Hf", 0.5347, 0.0706, 0.822], ["Y", 0.0451, 0.8675, 0.8667], ["N", 0.5571, 0.6251, 0.7495], ["O", 0.3141, 0.6165, 0.724], ["Y", 0.5177, 0.7553, 0.9275], ["O", 0.0344, 0.7885, 0.8231], ["O", 0.6823, 0.8726, 0.9603], ["O", 0.0027, 0.9906, 0.905], ["O", 0.2247, 0.2929, 0.9034], ["N", 0.46, 0.1251, 0.8567], ["Hf", 0.5353, 0.8456, 0.655], ["O", 0.3025, 0.0128, 0.7169], ["O", 0.3382, 0.684, 0.9584], ["O", 0.5498, 0.9328, 0.8498], ["O", 0.2206, 0.2539, 0.7341], ["N", 0.5115, 0.44, 0.9096], ["Y", 0.704, 0.8251, 0.8626], ["O", 0.3271, 0.3524, 0.7984], ["Y", 0.8111, 0.0331, 0.807], ["O", 0.8087, 0.6341, 0.9589], ["N", 0.1121, 0.6959, 0.6841], ["O", 0.6455, 0.804, 0.6902], ["O", 0.877, 0.0389, 0.8521], ["Y", 0.162, 0.6823, 0.9365], ["O", 0.0286, 0.1309, 0.794], ["Y", 0.63, 0.149, 0.9407], ["O", 0.7167, 0.8759, 0.9068], ["Y", 0.666, 0.647, 0.6541], ["Hf", 0.3788, 0.4535, 0.8787], ["Hf", 0.2915, 0.8014, 0.7175], ["N", 0.1638, 0.7476, 0.7508], ["N", 0.5076, 0.2013, 0.6793], ["O", 0.0011, 0.4952, 0.9611], ["Y", 0.1326, 0.3916, 0.7249], ["O", 0.233, 0.7252, 0.8515], ["N", 0.3303, 0.1682, 0.9563], ["Y", 0.0546, 0.5044, 0.8612], ["Y", 0.418, 0.7156, 0.834], ["O", 0.6666, 0.8213, 0.6276], ["O", 0.2183, 0.995, 0.6178], ["Hf", 0.6426, 0.1918, 0.6543], ["N", 0.4553, 0.6631, 0.8797], ["N", 0.1487, 0.3652, 0.8526], ["O", 0.8244, 0.3346, 0.6769], ["O", 0.4745, 0.4001, 0.8504], ["Y", 0.012, 0.0746, 0.7499], ["Y", 0.3865, 0.9178, 0.8798], ["Hf", 0.3461, 0.2152, 0.7084], ["Y", 0.3296, 0.2039, 0.8284], ["N", 0.1671, 0.3431, 0.9591], ["O", 0.9862, 0.9883, 0.9618], ["O", 0.7136, 0.5346, 0.7901], ["O", 0.8387, 0.6697, 0.6278], ["O", 0.5144, 0.0277, 0.6284], ["N", 0.6427, 0.7938, 0.8104], ["Y", 0.8424, 0.3653, 0.7744], ["Y", 0.503, 0.4205, 0.7722], ["O", 0.8496, 0.4981, 0.7404], ["O", 0.3857, 0.864, 0.6759], ["O", 0.3526, 0.7508, 0.6257], ["O", 0.9446, 0.8544, 0.7453], ["O", 0.7824, 0.9711, 0.7594], ["O", 0.9526, 0.1719, 0.7095], ["Y", 0.6101, 0.3407, 0.8754], ["O", 0.9883, 0.5087, 0.8106], ["O", 0.7108, 0.0567, 0.6678], ["O", 0.4123, 0.8991, 0.7982], ["O", 0.4454, 0.4313, 0.6961], ["Hf", 0.4878, 0.6257, 0.7084], ["N", 0.4205, 0.628, 0.6646], ["Y", 0.1509, 0.9833, 0.9359], ["O", 0.5043, 0.4905, 0.963], ["Hf", 0.8601, 0.0028, 0.9329], ["O", 0.1559, 0.0875, 0.8566], ["O", 0.826, 0.4485, 0.8601], ["O", 0.6938, 0.1992, 0.74], ["Hf", 0.6586, 0.4662, 0.941], ["O", 0.0896, 0.499, 0.9077], ["Hf", 0.3332, 0.3373, 0.9402], ["Y", 0.6904, 0.3697, 0.7103], ["O", 0.2869, 0.6054, 0.797], ["O", 0.7743, 0.5797, 0.6867], ["Hf", 0.0498, 0.1732, 0.8743], ["O", 0.9282, 0.184, 0.9091], ["N", 0.0637, 0.5201, 0.63], ["O", 0.831, 0.1706, 0.9587], ["O", 0.1751, 0.8453, 0.9028], ["Hf", 0.0163, 0.348, 0.9373], ["Y", 0.9597, 0.2396, 0.6656], ["Y", 0.7546, 0.7487, 0.7723], ["O", 0.5051, 0.4745, 0.6285], ["Hf", 0.2207, 0.6251, 0.6588], ["O", 0.4593, 0.1731, 0.796], ["Y", 0.7125, 0.0241, 0.719], ["Y", 0.4621, 0.7515, 0.7688], ["N", 0.4894, 0.9016, 0.7351], ["Y", 0.3035, 0.0013, 0.6612], ["O", 0.1509, 0.424, 0.6788], ["O", 0.1514, 0.8298, 0.9634], ["O", 0.8244, 0.7219, 0.8629], ["O", 0.2389, 0.1638, 0.6725]]}, "structure_after_r2scan": {"lattice_angstrom": [[9.567, 5.524, 0.0], [-9.567, 5.524, 0.0], [0.0, 0.0, 47.629]], "sites_fractional": [["Ga", 0.0096, 0.5094, 0.5925], ["Ga", 0.1768, 0.8497, 0.5894], ["Ga", 0.0094, 0.0026, 0.5856], ["Ga", 0.158, 0.3291, 0.5918], ["Ga", 0.3333, 0.6762, 0.5905], ["Ga", 0.3239, 0.1468, 0.5889], ["Ga", 0.4967, 0.4936, 0.5905], ["Ga", 0.6645, 0.8275, 0.5896], ["Ga", 0.5027, 0.999, 0.5897], ["Ga", 0.673, 0.3385, 0.5893], ["Ga", 0.8331, 0.6654, 0.5899], ["Ga", 0.8366, 0.1701, 0.5819], ["N", 0.169, 0.6773, 0.5757], ["N", 0.3446, 0.9997, 0.5728], ["N", 0.1706, 0.1703, 0.5752], ["N", 0.3287, 0.5004, 0.5784], ["N", 0.506, 0.8363, 0.5752], ["N", 0.4955, 0.3238, 0.5773], ["N", 0.6643, 0.6618, 0.5758], ["N", 0.8374, 0.9995, 0.577], ["N", 0.6687, 0.1675, 0.5753], ["N", 0.8396, 0.5037, 0.5757], ["N", 0.0006, 0.8333, 0.5758], ["N", 0.0017, 0.338, 0.5753], ["Ga", 0.167, 0.6683, 0.5354], ["Ga", 0.3346, 0.9995, 0.5334], ["Ga", 0.1686, 0.1688, 0.5342], ["Ga", 0.3328, 0.5008, 0.5362], ["Ga", 0.4998, 0.8337, 0.5349], ["Ga", 0.4992, 0.3319, 0.5356], ["Ga", 0.6662, 0.6653, 0.5351], ["Ga", 0.8328, 0.9979, 0.5339], ["Ga", 0.6642, 0.1665, 0.5341], ["Ga", 0.8353, 0.5009, 0.5353], ["Ga", 0.0, 0.8314, 0.5345], ["Ga", 0.0027, 0.337, 0.5343], ["N", 0.0, 0.5, 0.5211], ["N", 0.1667, 0.8333, 0.5211], ["N", 0.0, 0.0, 0.5211], ["N", 0.1667, 0.3333, 0.5211], ["N", 0.3333, 0.6667, 0.5211], ["N", 0.3333, 0.1667, 0.5211], ["N", 0.5, 0.5, 0.5211], ["N", 0.6667, 0.8333, 0.5211], ["N", 0.5, 0.0, 0.5211], ["N", 0.6667, 0.3333, 0.5211], ["N", 0.8333, 0.6667, 0.5211], ["N", 0.8333, 0.1667, 0.5211], ["Ga", 0.0, 0.5, 0.48], ["Ga", 0.1667, 0.8333, 0.48], ["Ga", 0.0, 0.0, 0.48], ["Ga", 0.1667, 0.3333, 0.48], ["Ga", 0.3333, 0.6667, 0.48], ["Ga", 0.3333, 0.1667, 0.48], ["Ga", 0.5, 0.5, 0.48], ["Ga", 0.6667, 0.8333, 0.48], ["Ga", 0.5, 0.0, 0.48], ["Ga", 0.6667, 0.3333, 0.48], ["Ga", 0.8333, 0.6667, 0.48], ["Ga", 0.8333, 0.1667, 0.48], ["N", 0.1667, 0.6667, 0.4666], ["N", 0.3333, 1.0, 0.4666], ["N", 0.1667, 0.1667, 0.4666], ["N", 0.3333, 0.5, 0.4666], ["N", 0.5, 0.8333, 0.4666], ["N", 0.5, 0.3333, 0.4666], ["N", 0.6667, 0.6667, 0.4666], ["N", 0.8333, 1.0, 0.4666], ["N", 0.6667, 0.1667, 0.4666], ["N", 0.8333, 0.5, 0.4666], ["N", 0.0, 0.8333, 0.4666], ["N", 1.0, 0.3333, 0.4666], ["Ga", 0.1667, 0.6667, 0.4255], ["Ga", 0.3333, 1.0, 0.4255], ["Ga", 0.1667, 0.1667, 0.4255], ["Ga", 0.3333, 0.5, 0.4255], ["Ga", 0.5, 0.8333, 0.4255], ["Ga", 0.5, 0.3333, 0.4255], ["Ga", 0.6667, 0.6667, 0.4255], ["Ga", 0.8333, 1.0, 0.4255], ["Ga", 0.6667, 0.1667, 0.4255], ["Ga", 0.8333, 0.5, 0.4255], ["Ga", 0.0, 0.8333, 0.4255], ["Ga", 1.0, 0.3333, 0.4255], ["N", 0.0, 0.5, 0.4121], ["N", 0.1667, 0.8333, 0.4121], ["N", 0.0, 0.0, 0.4121], ["N", 0.1667, 0.3333, 0.4121], ["N", 0.3333, 0.6667, 0.4121], ["N", 0.3333, 0.1667, 0.4121], ["N", 0.5, 0.5, 0.4121], ["N", 0.6667, 0.8333, 0.4121], ["N", 0.5, 0.0, 0.4121], ["N", 0.6667, 0.3333, 0.4121], ["N", 0.8333, 0.6667, 0.4121], ["N", 0.8333, 0.1667, 0.4121], ["Ga", 0.0, 0.5, 0.371], ["Ga", 0.1667, 0.8333, 0.371], ["Ga", 0.0, 0.0, 0.371], ["Ga", 0.1667, 0.3333, 0.371], ["Ga", 0.3333, 0.6667, 0.371], ["Ga", 0.3333, 0.1667, 0.371], ["Ga", 0.5, 0.5, 0.371], ["Ga", 0.6667, 0.8333, 0.371], ["Ga", 0.5, 0.0, 0.371], ["Ga", 0.6667, 0.3333, 0.371], ["Ga", 0.8333, 0.6667, 0.371], ["Ga", 0.8333, 0.1667, 0.371], ["N", 0.1667, 0.6667, 0.3575], ["N", 0.3333, 1.0, 0.3575], ["N", 0.1667, 0.1667, 0.3575], ["N", 0.3333, 0.5, 0.3575], ["N", 0.5, 0.8333, 0.3575], ["N", 0.5, 0.3333, 0.3575], ["N", 0.6667, 0.6667, 0.3575], ["N", 0.8333, 1.0, 0.3575], ["N", 0.6667, 0.1667, 0.3575], ["N", 0.8333, 0.5, 0.3575], ["N", 0.0, 0.8333, 0.3575], ["N", 1.0, 0.3333, 0.3575], ["H", 0.3333, 1.0, 0.3361], ["H", 0.1667, 0.1667, 0.3361], ["H", 0.3333, 0.5, 0.3361], ["H", 0.5, 0.8333, 0.3361], ["H", 0.6667, 0.6667, 0.3361], ["H", 0.6667, 0.1667, 0.3361], ["H", 0.8333, 0.5, 0.3361], ["H", 0.0, 0.8333, 0.3361], ["H", 1.0, 0.3333, 0.3361], ["Ga", 0.9971, 0.4965, 0.999], ["Ga", 0.1608, 0.8304, 0.0013], ["Ga", 0.9982, 0.9989, 0.0009], ["Ga", 0.1654, 0.3341, 1.0], ["Ga", 0.33, 0.665, 0.9971], ["Ga", 0.3312, 0.1689, 0.9963], ["Ga", 0.499, 0.5006, 0.002], ["Ga", 0.6695, 0.8383, 0.9985], ["Ga", 0.4962, 0.997, 0.0073], ["Ga", 0.6619, 0.3308, 0.0021], ["Ga", 0.83, 0.6637, 0.9969], ["Ga", 0.837, 0.1671, 0.9995], ["N", 0.1651, 0.6642, 0.0128], ["N", 0.3305, 0.0012, 0.013], ["N", 0.1658, 0.1658, 0.0134], ["N", 0.3331, 0.5039, 0.0136], ["N", 0.4977, 0.83, 0.0129], ["N", 0.4954, 0.3305, 0.0143], ["N", 0.6678, 0.6706, 0.0126], ["N", 0.8328, 0.0016, 0.0139], ["N", 0.6671, 0.1637, 0.0135], ["N", 0.8319, 0.4989, 0.0129], ["N", 0.9932, 0.8289, 0.0135], ["N", 0.9974, 0.3327, 0.0139], ["Ga", 0.1667, 0.6655, 0.0538], ["Ga", 0.331, 0.0011, 0.0548], ["Ga", 0.1669, 0.1669, 0.0539], ["Ga", 0.3329, 0.5007, 0.0542], ["Ga", 0.4996, 0.8301, 0.0546], ["Ga", 0.4982, 0.3323, 0.0546], ["Ga", 0.668, 0.6676, 0.0537], ["Ga", 0.8335, 0.0004, 0.0544], ["Ga", 0.669, 0.1679, 0.0552], ["Ga", 0.8343, 0.5013, 0.0539], ["Ga", 0.9977, 0.8321, 0.0542], ["Ga", 0.0001, 0.3337, 0.0544], ["N", 0.0, 0.5, 0.068], ["N", 0.1667, 0.8333, 0.068], ["N", 0.0, 0.0, 0.068], ["N", 0.1667, 0.3333, 0.068], ["N", 0.3333, 0.6667, 0.068], ["N", 0.3333, 0.1667, 0.068], ["N", 0.5, 0.5, 0.068], ["N", 0.6667, 0.8333, 0.068], ["N", 0.5, 0.0, 0.068], ["N", 0.6667, 0.3333, 0.068], ["N", 0.8333, 0.6667, 0.068], ["N", 0.8333, 0.1667, 0.068], ["Ga", 0.0, 0.5, 0.1091], ["Ga", 0.1667, 0.8333, 0.1091], ["Ga", 0.0, 0.0, 0.1091], ["Ga", 0.1667, 0.3333, 0.1091], ["Ga", 0.3333, 0.6667, 0.1091], ["Ga", 0.3333, 0.1667, 0.1091], ["Ga", 0.5, 0.5, 0.1091], ["Ga", 0.6667, 0.8333, 0.1091], ["Ga", 0.5, 0.0, 0.1091], ["Ga", 0.6667, 0.3333, 0.1091], ["Ga", 0.8333, 0.6667, 0.1091], ["Ga", 0.8333, 0.1667, 0.1091], ["N", 0.1667, 0.6667, 0.1225], ["N", 0.3333, 1.0, 0.1225], ["N", 0.1667, 0.1667, 0.1225], ["N", 0.3333, 0.5, 0.1225], ["N", 0.5, 0.8333, 0.1225], ["N", 0.5, 0.3333, 0.1225], ["N", 0.6667, 0.6667, 0.1225], ["N", 0.8333, 1.0, 0.1225], ["N", 0.6667, 0.1667, 0.1225], ["N", 0.8333, 0.5, 0.1225], ["N", 0.0, 0.8333, 0.1225], ["N", 1.0, 0.3333, 0.1225], ["Ga", 0.1667, 0.6667, 0.1636], ["Ga", 0.3333, 1.0, 0.1636], ["Ga", 0.1667, 0.1667, 0.1636], ["Ga", 0.3333, 0.5, 0.1636], ["Ga", 0.5, 0.8333, 0.1636], ["Ga", 0.5, 0.3333, 0.1636], ["Ga", 0.6667, 0.6667, 0.1636], ["Ga", 0.8333, 1.0, 0.1636], ["Ga", 0.6667, 0.1667, 0.1636], ["Ga", 0.8333, 0.5, 0.1636], ["Ga", 0.0, 0.8333, 0.1636], ["Ga", 1.0, 0.3333, 0.1636], ["N", 0.0, 0.5, 0.177], ["N", 0.1667, 0.8333, 0.177], ["N", 0.0, 0.0, 0.177], ["N", 0.1667, 0.3333, 0.177], ["N", 0.3333, 0.6667, 0.177], ["N", 0.3333, 0.1667, 0.177], ["N", 0.5, 0.5, 0.177], ["N", 0.6667, 0.8333, 0.177], ["N", 0.5, 0.0, 0.177], ["N", 0.6667, 0.3333, 0.177], ["N", 0.8333, 0.6667, 0.177], ["N", 0.8333, 0.1667, 0.177], ["Ga", 0.0, 0.5, 0.2181], ["Ga", 0.1667, 0.8333, 0.2181], ["Ga", 0.0, 0.0, 0.2181], ["Ga", 0.1667, 0.3333, 0.2181], ["Ga", 0.3333, 0.6667, 0.2181], ["Ga", 0.3333, 0.1667, 0.2181], ["Ga", 0.5, 0.5, 0.2181], ["Ga", 0.6667, 0.8333, 0.2181], ["Ga", 0.5, 0.0, 0.2181], ["Ga", 0.6667, 0.3333, 0.2181], ["Ga", 0.8333, 0.6667, 0.2181], ["Ga", 0.8333, 0.1667, 0.2181], ["N", 0.1667, 0.6667, 0.2316], ["N", 0.3333, 1.0, 0.2316], ["N", 0.1667, 0.1667, 0.2316], ["N", 0.3333, 0.5, 0.2316], ["N", 0.5, 0.8333, 0.2316], ["N", 0.5, 0.3333, 0.2316], ["N", 0.6667, 0.6667, 0.2316], ["N", 0.8333, 1.0, 0.2316], ["N", 0.6667, 0.1667, 0.2316], ["N", 0.8333, 0.5, 0.2316], ["N", 0.0, 0.8333, 0.2316], ["N", 1.0, 0.3333, 0.2316], ["H", 0.3333, 1.0, 0.253], ["H", 0.1667, 0.1667, 0.253], ["H", 0.3333, 0.5, 0.253], ["H", 0.5, 0.8333, 0.253], ["H", 0.6667, 0.6667, 0.253], ["H", 0.6667, 0.1667, 0.253], ["H", 0.8333, 0.5, 0.253], ["H", 0.0, 0.8333, 0.253], ["H", 1.0, 0.3333, 0.253], ["O", 0.7156, 0.1854, 0.8056], ["Y", 0.3081, 0.3866, 0.6556], ["Y", 0.8353, 0.6061, 0.8272], ["Y", 0.1335, 0.3765, 0.8025], ["Y", 0.9633, 0.7042, 0.7235], ["O", 0.7156, 0.3508, 0.6264], ["O", 0.0089, 0.3514, 0.7635], ["O", 0.6372, 0.3026, 0.9641], ["Y", 0.1582, 0.7349, 0.7971], ["O", 0.4892, 0.2865, 0.7384], ["O", 0.1095, 0.2692, 0.6282], ["Y", 0.8947, 0.5469, 0.6552], ["O", 0.5038, 0.9608, 0.9189], ["O", 0.6981, 0.3473, 0.9127], ["Y", 0.4598, 0.0784, 0.7541], ["Hf", 0.523, 0.0809, 0.8214], ["Y", 0.047, 0.8758, 0.866], ["N", 0.5458, 0.6261, 0.7496], ["O", 0.3045, 0.6188, 0.7237], ["Y", 0.5146, 0.7636, 0.9267], ["O", 0.0323, 0.8014, 0.8224], ["O", 0.6777, 0.8747, 0.9607], ["O", 0.0039, 0.0061, 0.9059], ["O", 0.1947, 0.315, 0.9068], ["N", 0.4482, 0.1341, 0.8564], ["Hf", 0.5271, 0.8471, 0.6557], ["O", 0.2896, 0.0128, 0.7159], ["O", 0.3361, 0.691, 0.9582], ["O", 0.5405, 0.9424, 0.8484], ["O", 0.2062, 0.2545, 0.7341], ["N", 0.493, 0.4347, 0.9091], ["Y", 0.6981, 0.8264, 0.8624], ["O", 0.3127, 0.3566, 0.7972], ["Y", 0.7954, 0.0367, 0.8074], ["O", 0.8005, 0.626, 0.9589], ["N", 0.0969, 0.6882, 0.6852], ["O", 0.6363, 0.8043, 0.6899], ["O", 0.8626, 0.0451, 0.8528], ["Y", 0.1559, 0.6827, 0.9357], ["O", 0.0136, 0.1358, 0.7948], ["Y", 0.6675, 0.167, 0.9336], ["O", 0.7167, 0.8689, 0.9076], ["Y", 0.6567, 0.6487, 0.6544], ["Hf", 0.3593, 0.4598, 0.8792], ["Hf", 0.2779, 0.8029, 0.7173], ["N", 0.1519, 0.7504, 0.7506], ["N", 0.4977, 0.2025, 0.6787], ["O", 0.0043, 0.4893, 0.9601], ["Y", 0.1214, 0.3954, 0.7249], ["O", 0.2258, 0.7354, 0.8512], ["N", 0.3192, 0.169, 0.9567], ["Y", 0.0462, 0.5142, 0.8602], ["Y", 0.4135, 0.7239, 0.8336], ["O", 0.6578, 0.8238, 0.6278], ["O", 0.2118, 0.9987, 0.6174], ["Hf", 0.6358, 0.1939, 0.6545], ["N", 0.4471, 0.6696, 0.88], ["N", 0.1396, 0.3703, 0.8529], ["O", 0.8145, 0.3352, 0.6772], ["O", 0.455, 0.4094, 0.8502], ["Y", 0.9984, 0.0785, 0.7508], ["Y", 0.3841, 0.9277, 0.8795], ["Hf", 0.3314, 0.2161, 0.7089], ["Y", 0.3142, 0.2123, 0.8281], ["N", 0.172, 0.3516, 0.9615], ["O", 0.9801, 0.9834, 0.9624], ["O", 0.7067, 0.5371, 0.7899], ["O", 0.8313, 0.6721, 0.6281], ["O", 0.5101, 0.0304, 0.6281], ["N", 0.6375, 0.796, 0.8117], ["Y", 0.8321, 0.3734, 0.7745], ["Y", 0.4935, 0.4204, 0.7726], ["O", 0.8362, 0.5011, 0.7401], ["O", 0.3687, 0.8592, 0.6747], ["O", 0.3461, 0.751, 0.6254], ["O", 0.9326, 0.859, 0.746], ["O", 0.7682, 0.9735, 0.7601], ["O", 0.9416, 0.1748, 0.71], ["Y", 0.5981, 0.355, 0.8737], ["O", 0.9827, 0.5185, 0.8105], ["O", 0.7012, 0.0573, 0.6685], ["O", 0.4063, 0.9105, 0.7965], ["O", 0.4327, 0.4308, 0.6963], ["Hf", 0.478, 0.6259, 0.7085], ["N", 0.4123, 0.6283, 0.6646], ["Y", 0.1461, 0.9833, 0.9363], ["O", 0.499, 0.4846, 0.9635], ["Hf", 0.8556, 0.0017, 0.9336], ["O", 0.1456, 0.0977, 0.8576], ["O", 0.817, 0.4591, 0.8587], ["O", 0.6826, 0.2026, 0.7403], ["Hf", 0.6494, 0.4613, 0.94], ["O", 0.0854, 0.5066, 0.9066], ["Hf", 0.3272, 0.3393, 0.9407], ["Y", 0.678, 0.3708, 0.7104], ["O", 0.279, 0.6132, 0.7973], ["O", 0.7625, 0.5812, 0.6865], ["Hf", 0.0341, 0.1771, 0.8744], ["O", 0.8982, 0.1812, 0.9096], ["N", 0.0564, 0.5257, 0.6302], ["O", 0.8442, 0.1747, 0.9598], ["O", 0.173, 0.8509, 0.903], ["Hf", 0.033, 0.3517, 0.9351], ["Y", 0.949, 0.2374, 0.6663], ["Y", 0.7423, 0.7518, 0.7726], ["O", 0.4961, 0.474, 0.6284], ["Hf", 0.2122, 0.627, 0.6592], ["O", 0.4481, 0.1841, 0.7957], ["Y", 0.7004, 0.0273, 0.7195], ["Y", 0.4494, 0.7537, 0.7679], ["N", 0.4779, 0.9043, 0.7344], ["Y", 0.2969, 0.0083, 0.6616], ["O", 0.1406, 0.423, 0.6784], ["O", 0.1444, 0.8276, 0.9634], ["O", 0.827, 0.7336, 0.8629], ["O", 0.2272, 0.1648, 0.6725]]}, "definitions": "The barrier for holes is the channel's valence edge less the insulator's, and that for electrons is the insulator's conduction edge less the channel's. By our own rule, the glass's valence edge passes over one filled level for every 20 anions, which in oxides usually puts it 0.2 to 0.7 eV under the highest, and with nitrogen can put it further. Its conduction edge passes over up to as many empty levels that are spread over fewer than ten atoms.", "run_times": ["r²SCAN and HSE06 on the channel's crystal (4 atoms): 11 s on 16 vCPUs (Intel Xeon).", "melt, quench and vibrations of the glass with PET-MAD, 6 runs (100 atoms): 1,545 to 2,049 s each on 4 vCPUs (AMD EPYC).", "r²SCAN relaxation of the glass in the DFT code, 6 runs (100 atoms): 131 to 316 s each on 16 vCPUs (AMD EPYC, Intel Xeon).", "levels of the glass in the DFT code, once with HSE06 and twice with dielectric-dependent PBE0, 6 runs (100 atoms): 417 to 570 s each on 16 vCPUs (Intel Xeon).", "melt and quench of the insulator on the channel with PET-MAD, 10 runs (284 atoms): 1,032 to 2,130 s each on 16 vCPUs (AMD EPYC, Intel Xeon).", "r²SCAN relaxation of the stack in the DFT code, 10 runs (374 atoms): 495 to 1,016 s each on 16 vCPUs (AMD EPYC, Intel Xeon)."]}